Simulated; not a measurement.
{"formula": "BaAgAu3", "space_group": "Cmcm", "property": "Mössbauer parameters", "of": {"nucleus": "197Au"}, "method": {"name": "r²SCAN", "program": "dft", "known_error": "Those of linear gold(I) were 11 to 38% too small, and those of square-planar gold(III) up to 1.9 mm/s off, most of all where the measured one is near zero."}, "notes": ["Spin–orbit coupling is left out, which can move the gradients at and beside Au. In our tests it moved some heavy elements' by next to nothing, and Bi's in Bi₂Se₃ by over half.", "The line was fitted to shifts from −1.47 to +2.45 mm/s, so one outside that range may be further off."], "values": {"sites": {"Au1": {"isomer_shift_mm_per_s": null, "quadrupole_splitting_mm_per_s": -2.21, "Vzz_1e21_V_per_m2": -20.8, "asymmetry": 0.01, "Vzz_axis": "along b (towards a neighbouring Ag)"}, "Au2": {"isomer_shift_mm_per_s": null, "quadrupole_splitting_mm_per_s": 1.74, "Vzz_1e21_V_per_m2": 16.3, "asymmetry": 0.12, "Vzz_axis": "at 62° to its shortest bond (to Ag)"}}}, "structure": {"cell": {"a": 6.9, "b": 11.036, "c": 6.431}, "sites": [["Ba", "4c", 0, 0.2348, 0.25], ["Ag", "4c", 0, 0.9114, 0.25], ["Au", "4c", 0, 0.6665, 0.25], ["Au", "8e", 0.293, 0, 0]], "relaxed_in": "r²SCAN", "starting_structure": "a calculated one from the Alexandria database"}, "ground_state": {"method": "r²SCAN", "program": "dft", "energy_above_hull_meV_per_atom": 49, "magnetic_order": "none"}, "notes_on_the_results": {"notes": ["The parameters are for atoms at rest. Velocities are for the γ ray of 77.3 keV. The splitting has the sign of eQVzz, for the ground level's tabulated quadrupole moment Q of +547 mb (Stone, IAEA, INDC(NDS)-0833, 2021). A site's number counts its element's sites in the structure's order.", "At Au1 the isomer shift comes out as +4.74 mm/s.", "At Au2 the isomer shift comes out as +3.45 mm/s.", "By Löwdin's projections in the DFT code, Au1's d orbitals hold 9.75 electrons, and dxy + dx²−y² − (dxz + dyz)/2 − dz² is 0.00, with z along the axis of Vzz; Au2's d orbitals hold 9.79 electrons, and dxy + dx²−y² − (dxz + dyz)/2 − dz² is 0.00, with z along the axis of Vzz. These counts move charge from anions to cations, so they compare only between sites with like neighbours, and to about 0.03 electron. A positive imbalance makes Vzz more positive, but uneven p orbitals, which aren't counted, often outweigh it.", "The isomer shift is against a source in Pt, from the density at the nucleus by a straight line that is fitted to the measured shifts of 12 sites. It misses those by nearly a fifth of their range, so the shift isn't given as a value."]}, "run_times": {"this_property": ["r²SCAN single point with electric field gradients (10 atoms, 1,680 k-points): 23 s on 16 vCPUs (Intel Xeon).", "r²SCAN single point with electric field gradients on a coarser k-mesh as a check (10 atoms, 720 k-points): 47 s on 4 vCPUs (Intel Xeon).", "r²SCAN single point (10 atoms, 392 k-points): 52 s on 4 vCPUs (AMD EPYC).", "Together these used 13 vCPU-minutes."]}}